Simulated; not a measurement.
{"formula": "C10H11Cl4GaN2", "space_group": "Cmc2_1", "property": "relaxed structure and formation energy", "method": {"name": "r²SCAN+rVV10", "program": "dft", "known_error": "On molecular and organic crystals with hydrogen in our tests, none with a Hubbard U, it put 14 formation energies 0.1 eV per atom below their measured enthalpies, and made volumes 5% too small, on average. Its competing phases and elements may have used any of our builds. Put on one zero, their energies agreed within 0.13 meV per atom in nine of ten, but about one magnetic run in fifty ended in another state."}, "notes": ["The hull is built from a list of measured and predicted phases of these elements, in the same method. Most of those were relaxed by a learned potential and then loosely by DFT, which in a few left the potential's cell as it was.", "The formation energy leaves out zero-point energy, which matters with so much hydrogen, and in our tests those of compounds rich in N–H bonds lay 0.06 to 0.19 eV per atom below their measured enthalpies.", "The cohesive energy is relative to free atoms, and not to free molecules.", "An organic compound can lie far above the hull and still keep, since its bonds change only over high barriers.", "The groups are judged by their atoms' distances, and leave out bonds to metals.", "A label such as N1 counts that element's sites, in the structure's order.", "The formation energy is relative to N₂ molecules, H₂ molecules, α-Ga, graphite and Cl₂ molecules.", "Our list of phases has no other structure of this formula, so none was compared.", "In a crystal of molecules, the gap in r²SCAN+rVV10 was typically 35 to 45% narrower than by G₀W₀ in our tests."], "structure": {"cell": {"a": 8.959, "b": 11.793, "c": 13.327}, "sites": [["N", "4a", 0, 0.1468, 0], ["N", "4a", 0, 0.1491, 0.2023], ["H", "4a", 0, 0.122, 0.7114], ["H", "4a", 0, 0.1396, 0.488], ["H", "4a", 0, 0.1511, 0.1205], ["H", "8b", 0.2306, 0.1482, 0.205], ["H", "8b", 0.2301, 0.1468, 0.993], ["H", "8b", 0.2401, 0.1409, 0.3929], ["H", "8b", 0.24, 0.1284, 0.8073], ["Ga", "4a", 0, 0.4816, 0.0496], ["C", "4a", 0, 0.1296, 0.7924], ["C", "4a", 0, 0.1428, 0.4068], ["C", "8b", 0.1283, 0.1425, 0.9489], ["C", "8b", 0.1309, 0.1474, 0.2509], ["C", "8b", 0.134, 0.1441, 0.3544], ["C", "8b", 0.1334, 0.1337, 0.8452], ["Cl", "4a", 0, 0.3459, 0.611], ["Cl", "4a", 0, 0.49, 0.8859], ["Cl", "8b", 0.2018, 0.3955, 0.1014]], "relaxed_in": "r²SCAN+rVV10", "before_relaxation": {"source": "a measured one from the Crystallography Open Database", "space_group": "Cmc2_1", "cell": {"a": 9.048, "b": 12.139, "c": 13.455}, "sites": [["N", "4a", 0, 0.1422, 0], ["N", "4a", 0, 0.1452, 0.2012], ["H", "4a", 0, 0.12, 0.7334], ["H", "4a", 0, 0.1445, 0.4735], ["H", "4a", 0, 0.154, 0.1314], ["H", "8b", 0.205, 0.138, 0.2124], ["H", "8b", 0.215, 0.138, 0.9824], ["H", "8b", 0.217, 0.142, 0.3844], ["H", "8b", 0.226, 0.132, 0.8074], ["Ga", "4a", 0, 0.4793, 0.0511], ["C", "4a", 0, 0.1314, 0.7948], ["C", "4a", 0, 0.1443, 0.4029], ["C", "8b", 0.1268, 0.1396, 0.9494], ["C", "8b", 0.1279, 0.145, 0.2503], ["C", "8b", 0.1308, 0.1441, 0.3516], ["C", "8b", 0.133, 0.1338, 0.8468], ["Cl", "4a", 0, 0.3532, 0.6107], ["Cl", "4a", 0, 0.4874, 0.8897], ["Cl", "8b", 0.1987, 0.3951, 0.1016]]}}, "values": {"formation_energy_eV_per_atom": -0.316, "energy_above_hull_meV_per_atom": 172, "cohesive_energy_eV_per_atom": 4.62, "band_gap_eV": 3.84, "gap_is_direct": false, "least_direct_gap_eV": 3.9, "density_g_per_cm3": 1.75, "volume_Å3_per_atom": 12.57, "magnetic_order": "none", "covalent_groups_of_non_metals_per_formula_unit": {"C5H5N": 1, "C5H6N": 1}, "dimensions_of_bonding": 0, "is_polar": true, "nearest_neighbours_Å": {"H–C": 1.08, "N–H": 1.09, "N–C": 1.34, "Ga–Cl": 2.18}, "neighbours": {"N1": "2 C at 1.34 Å (119° apart)", "N2": "1 H at 1.09 Å and 2 C at 1.34 Å (C–N–C 122°)", "H1, H2, H4, H5, H6 and H7": "1 C at 1.08 to 1.09 Å", "H3": "1 N at 1.09 Å, facing 1 N at 1.61 Å (N–H···N 177°)", "Ga": "4 Cl (1 at 2.18 and 3 at 2.19 Å) [GaCl₄ tetrahedron]", "C1, C2, C5 and C6": "1 H at 1.08 Å and 2 C at 1.38 to 1.39 Å (C–C–C 119 to 120°)", "C3 and C4": "1 H at 1.08 to 1.09 Å, 1 N at 1.34 Å and 1 C at 1.38 to 1.39 Å (N–C–C 120 to 123°)", "Cl1, Cl2 and Cl3": "1 Ga at 2.18 to 2.19 Å"}, "lowest_mixture_of_other_formulas": [{"formula": "C", "share_of_atoms": 0.321}, {"formula": "Ga(NH3)Cl3", "space_group": "Pbca", "share_of_atoms": 0.286, "formation_energy_eV_per_atom": -1.016, "structure_is_by_analogy": true}, {"formula": "NH4Cl", "space_group": "P-43m", "share_of_atoms": 0.214, "formation_energy_eV_per_atom": -0.706, "structure_is_from": "the Materials Project"}, {"formula": "CH4", "space_group": "I-43m", "share_of_atoms": 0.179, "formation_energy_eV_per_atom": -0.258, "structure_is_from": "the Materials Project"}], "energy_above_that_mixture_meV_per_atom": 172}, "measured": ["Measured at 143 K: a = 9.048 Å, b = 12.139 Å and c = 13.455 Å (Nogai et al., Dalton Transactions, 2003; COD 7013240). The relaxed volume is 4.7% smaller. In the measured cell, the relaxed fractional coordinates put every atom but H within 0.09 Å of its measured place, and every H within 0.30 Å. A measured place of H is often rough, above all where it was found with X-rays, which hardly see H and put it too near the atom that it is bonded to."], "notes_on_the_results": {"notes": ["DFT reaches this structure both by itself and after a learned potential has taken the relaxation's first steps. No distortion of lower symmetry was looked for, except any that an order of spins or orbitals brings, so the crystal may be unstable against one.", "The strongest bonds, judged by their lengths, form separate C₅H₆N, C₅H₅N and GaCl₄ groups, and the shortest contact between those is N–H at 1.61 Å. Between atoms other than H it is N–N at 2.70 Å.", "No moments survive from a start with parallel spins.", "The band gap is indirect, from the zone-boundary point k = (0, 1, 0) to Γ. The least direct gap lies at the zone-boundary point k = (0, 1, 0). Here k is in the reciprocal axes of the conventional cell."]}, "run_times": {"relaxation_and_ground_state": ["The learned potential PET-MAD, first guess at the structure, which DFT may not use (56 atoms): 31 s on 4 vCPUs (AMD EPYC).", "r²SCAN+rVV10 single point, 2 runs (56 atoms, 16 k-points, spin-polarised): 40 to 41 s each on 16 vCPUs (Intel Xeon).", "r²SCAN+rVV10 relaxation, 5 runs (56 atoms): from 10 s (16 k-points, 2 steps) to 29 s (16 k-points, 8 steps) on 16 vCPUs (AMD EPYC), summing to 1.7 min.", "r²SCAN+rVV10 single point with band energies, 2 runs (56 atoms, 16 k-points): 15 s (bands at 8 k-points) and 27 s (bands at 41 k-points) on 16 vCPUs (AMD EPYC).", "Together these used 63 vCPU-minutes."]}}